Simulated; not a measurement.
{"formula": "Ba2IrNbO6", "space_group": "Fm-3m", "property": "band gap", "method": {"name": "HSE06, without phonons or spin–orbit coupling, but for the values that name the coupling", "program": "dft", "known_error": "We have no test on such crystals, and in our tests on nine compounds of Pd, Pt or Ir without moments, none an oxide, fluoride or chloride, HSE06 missed the measured gap by 0.3 eV on average, either way."}, "notes": ["If this gap lies between the filled and the empty d levels of Ir, excitations within that shell can absorb light far below it.", "The change that spin–orbit coupling makes to the gap is from HSE06 made self-consistent with it."], "values": {"band_gap_eV": 2.96, "gap_type": "direct", "valence_top_at": "X", "conduction_bottom_at": "X", "least_direct_gap_eV": 2.96, "band_gap_with_spin_orbit_eV": 2.75, "gap_type_with_spin_orbit": "indirect", "least_direct_gap_with_spin_orbit_eV": 2.81}, "structure": {"cell": {"a": 8.113}, "sites": [["Ba", "8c", 0.25, 0.25, 0.25], ["Ir", "4a", 0, 0, 0], ["Nb", "4b", 0.5, 0.5, 0.5], ["O", "24e", 0.2542, 0, 0]], "relaxed_in": "r²SCAN", "starting_structure": "a calculated one from the Alexandria database"}, "ground_state": {"method": "r²SCAN", "program": "dft", "energy_above_hull_meV_per_atom": 10, "band_gap_eV": 1.7, "band_gap_with_spin_orbit_eV": 1.54, "magnetic_order": "none"}, "notes_on_the_results": {"notes": ["The conduction bands are as low at Γ, to within 0.01 eV."]}, "run_times": {"this_property": ["HSE06 single point (10 atoms, 4×4×4 k-mesh): 12 s on 16 vCPUs (AMD EPYC).", "HSE06 single point with band energies (10 atoms, 3×3×3 k-mesh, bands at 1 k-point): 10 s on 16 vCPUs (AMD EPYC).", "HSE06+SOC single point with band energies (10 atoms, 3×3×3 k-mesh, bands at 1 k-point): 43 s on 16 vCPUs (AMD EPYC).", "Together these used 17 vCPU-minutes."]}}